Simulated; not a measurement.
{"property": "capture of carriers at a defect's level", "host": "4H-SiC", "formula": "SiC", "space_group": "P6_3mc", "defect": "Mg on a site of Si next to Mg on a site of Si", "symbol": "Mg_Si–Mg_Si", "level": "(+1/0)", "lies_on": "the hexagonal site of Si and the quasi-cubic site of Si", "series": ["Capture at the levels of Mg_Si–Mg_Si in 4H-SiC", "Capture at the (+1/0) level of Mg_Si in 4H-SiC, alone and with a neighbouring defect"], "method": "Every value is calculated by DFT, and not measured, in our plane-wave PAW DFT code. Each is under its method's name: the screened hybrid HSE06; DD-r²SCAN, which is r²SCAN with a share of 1/ε∞ = 0.151 of unscreened exact exchange; the middle-range hybrid HISS; or plain r²SCAN, whose gap is too narrow. The cell has 160 sites, on r²SCAN's lattice, with a shifted 2×2×2 k-mesh and smooth cutoffs centred on 390 eV (HSE06, DD-r²SCAN, HISS and r²SCAN). Each charge's start came from a search of many sites, shapes and spins in r²SCAN and HSE06, on an earlier build. HSE06 relaxed those starts. To find two states that a downhill path joins, one charge's structure is then given the other charge and relaxed. Each method relaxed both states at those spins, and followed each along the line through the minima, with closed shells kept unpolarised. Lower electronic states were searched for at both minima's structures, and not at the other points. The points take a looser SCF tolerance than the default, which moved a test's energy by under 0.2 meV. Where the carrier leaves its orbital on the defect, the difference of the two curves is extended as a straight line. Levels have Kumagai and Oba's correction (Phys. Rev. B 89, 195205), and count from that method's own band edges. The ions beyond the cell are added, as a second vibration that a point charge displaces, to the relaxation energies, Huang–Rhys factors, light, barriers and cross-sections. Cross-sections follow Alkauskas, Yan and Van de Walle (Phys. Rev. B 90, 075202), on each method's anharmonic curves. All take HSE06's electron–phonon coupling with the bands within 26 meV of the edge, uncorrected for the cell's charge, and a point charge's Sommerfeld factor at HSE06's harmonic mean mass. That analysis is by our own code. There is no spin–orbit coupling, dispersion term, vibrational entropy or narrowing of the gap by vibrations.", "lab_check": {"result": "This kind missed most of the marks that were set before it was compared with measurements. Only its levels passed. The figures are HSE06's, mostly for Si, Ge and GaN, and no gate oxide or silicon nitride was checked.", "levels": "Passed in HSE06 and DD-r²SCAN, and missed in the other two. 55 of 57 were found, and missed by 0.13 eV on average (10% of the gap), and by up to 0.67. DD-r²SCAN's missed by 0.13, HISS's by 0.18 and r²SCAN's by 0.28. Differences within a host missed by 0.14 eV, which is 90% of their mean size, though those over 0.2 eV had the right sign in 93% of pairs. The only three in oxides (Ga₂O₃ and ZnO) were all about 0.4 eV too shallow (34 to 71% of their depth). HSE06's gaps of GaN and AlN are 8% too narrow, and the other hybrids' 5 to 16% too wide. Oxides' gaps may be further off.", "relaxation_energies": "Missed. 20 were too large by 0.17 eV on average (53% of the measured mean), as an offset and not a factor, and the other hybrids' were larger still. In GaN about 0.07 eV of that comes from how the measured ones are defined. Changes within a host were good to 28%, and those over 0.1 eV had the right sign in 96% of pairs. Ten phonon energies were 37% too low, largely as they leave out the ions beyond the cell.", "light": "Missed. All 16 energies were too low, by 0.45 eV on average (17%; DD-r²SCAN's missed by 12% and HISS's by 11%) and by up to 1.3 in ZnO, though changes over 0.2 eV within a host all had the right sign. Ten widths in GaN were within 11% on average, but their order was unreliable.", "cross_sections": "Missed badly. 30 of 44 got a value. The 16 that release under three times their relaxation energy were off by a median factor of 10, and by up to 10⁵. The other 14 were off by a median factor of about 6,000, and by up to 10¹⁰ or more, nearly all too low, as were all 7 at attractive centres.", "barriers": "Missed. The cross-sections' own had a value for only 11, which missed by 0.02 eV on average, or as much as their size. Of the 16 classical barriers on the curves, 8 were under 0.1 eV, and the rest were 0.12 to 2.3 eV. So a high barrier or a small cross-section here doesn't show that the real capture is slow."}, "known_error": "A random sample, of 69 levels of 25 defects, was repeated in HSE06 in a cell about twice as large, at one k-point. In gaps over 2 eV the levels moved by 0.3% of the gap on average, the relaxation energies by 1.5% of their mean and the barriers by 5% of theirs. In narrower gaps those were 1.3%, 7% and 27%, the last mostly in a few cases. Cross-sections typically moved under twofold, but at worst by over 10⁵ (in Ge). By the later, fuller set of those repeats, about one in nine distances between the minima, and one in seven Huang–Rhys factors, moved by 10% or more. Searching 26 crossings in all coordinates changed their barriers by about 20% of their mean, and lowered 5 by over 0.1 eV. In a small cell, VASP's HSE06 repeated 172 sums of the two relaxation energies to 0.3% of their mean in the wider gaps, and to 0.5% in the narrower. In one more it ended in another electronic state, and was 55% higher. A barrier that rests on an extended curve is rough. Searching 61 defects again, with three times the random moves, found a lower state at 7 of their 183 stable charges (4%).", "definitions": "Q is the mass-weighted distance along the straight line from the higher charge's minimum (x = 0) to the lower's (x = 1). A charge's relaxation energy is its energy at the other's structure above its own minimum. Its phonon energy is from the cell's curvature along Q about that minimum, and its Huang–Rhys factor counts the phonons in its relaxation. A barrier on the curves is the least classical energy at which the two states meet, with the carrier at its band's edge. Tunnelling or a crossing off the line can make a real activation energy far lower, and a repulsive centre's field adds to it. Marcus's is (released − λ)²/4λ, for the mean relaxation energy λ, where the two are within twofold. A capture is inverted if it releases more than the final charge's relaxation energy. Light's energies are vertical ones, between the level and that band's edge. They're given where they lie in the gap and both charges keep the carrier on the defect, and don't show that it glows. A width is at half height, for a Gaussian. It takes one vibration along the line for all those in the cell, and so is narrower than they would give wherever soft and stiff ones both take part. A cross-section is for direct capture by many phonons alone, into one final structure, and is the coefficient over √(3kT/m), with the density-of-states mass. It leaves out capture through excited or hydrogen-like states, other vibrations, Auger capture and light, so a real one can be far larger. The carrier is taken to be in its band, though many oxides trap holes by themselves. A host's atom between the sites, with an empty site beside it, has sometimes just swung aside by about 1 Å, with its bonds whole. A small v is a vacancy.", "notes_with_values_in_HSE06_unless_they_name_another_method": ["Some of these results are doubtful; see the notes after them."], "band_gap_eV": {"HSE06": 3.14, "DD-r²SCAN": 3.5, "HISS": 3.68, "r²SCAN": 2.61}, "level_above_valence_band_eV": {"HSE06": 0.28, "DD-r²SCAN": 0.42, "HISS": 0.46, "r²SCAN": 0.0}, "distance_between_the_minima_u½Å": {"HSE06": 0.7, "DD-r²SCAN": 0.72, "HISS": 0.81, "r²SCAN": 0.42}, "longest_move_of_an_atom_Å": {"HSE06": 0.06, "DD-r²SCAN": 0.06, "HISS": 0.07, "r²SCAN": 0.03}, "part_of_each_relaxation_energy_from_ions_beyond_the_cell_eV": 0.09, "states": [{"charge": 1, "net_spin_μB": 5, "structure_in_HSE06": "One Mg lies on a 4-fold site of Si, with 4 C at 2.08 to 2.12 Å. One Mg lies on a 4-fold site of Si, with 4 C at 2.06 to 2.13 Å. Those two atoms are 3.11 Å apart.", "relaxation_energy_eV": {"HSE06": 0.27, "DD-r²SCAN": 0.29, "HISS": 0.36, "r²SCAN": 0.15}, "phonon_energy_meV": {"HSE06": 56, "DD-r²SCAN": 58, "HISS": 61, "r²SCAN": 55}, "Huang_Rhys_factor": {"HSE06": 4.0, "DD-r²SCAN": 4.1, "HISS": 5.2, "r²SCAN": 1.9}}, {"charge": 0, "net_spin_μB": 4, "structure_in_HSE06": "One Mg lies on a 4-fold site of Si, with 4 C at 2.05 to 2.16 Å. One Mg lies on a 4-fold site of Si, with 4 C at 2.06 to 2.13 Å. Those two atoms are 3.09 Å apart.", "relaxation_energy_eV": {"HSE06": 0.25, "DD-r²SCAN": 0.29, "HISS": 0.42, "r²SCAN": 0.15}, "phonon_energy_meV": {"HSE06": 62, "DD-r²SCAN": 64, "HISS": 67, "r²SCAN": 55}, "Huang_Rhys_factor": {"HSE06": 3.4, "DD-r²SCAN": 3.9, "HISS": 5.7, "r²SCAN": 1.8}}], "electron_capture": {"reaction": "Mg_Si–Mg_Si(+1) + e⁻ → Mg_Si–Mg_Si(0)", "centre": "attractive", "energy_released_eV": {"HSE06": 2.86, "DD-r²SCAN": 3.09, "HISS": 3.22, "r²SCAN": 2.61}, "barrier_rests_on_an_extended_curve_in": "DD-r²SCAN, HISS and r²SCAN", "barrier_on_the_curves_eV": {"HSE06": "not found, as the level stops moving", "DD-r²SCAN": "over 2.5", "HISS": "over 2.5", "r²SCAN": "over 2.5"}, "Marcus's_barrier_eV": {"HSE06": "over 2.5", "DD-r²SCAN": "over 2.5", "HISS": "over 2.5", "r²SCAN": "over 2.5"}, "emitted_light_eV": {"HSE06": 2.6, "DD-r²SCAN": 2.79, "HISS": 2.8, "r²SCAN": 2.46}, "its_width_at_0_K_eV": {"HSE06": 0.27, "HISS": 0.41, "r²SCAN": 0.27}, "absorbed_light_that_frees_the_carrier_eV": {"HSE06": 3.13, "DD-r²SCAN": 3.37, "HISS": 3.58}, "doubts_on_the_cross_section": "An attractive centre often captures much faster through its hydrogen-like states.", "direct_multiphonon_cross_section_at_300_K_cm²": {"DD-r²SCAN": "under 1e-24", "HISS": "under 1e-24", "r²SCAN": "under 1e-24"}, "in_HSE06": {"coupling_eV_per_u½Å": 0.01, "coupling_taken_at": "Mg_Si–Mg_Si(0)", "Sommerfeld_factor_at_300_K": 9.5}}, "hole_capture": {"reaction": "Mg_Si–Mg_Si(0) + h⁺ → Mg_Si–Mg_Si(+1)", "centre": "neutral", "energy_released_eV": {"HSE06": 0.28, "DD-r²SCAN": 0.42, "HISS": 0.46, "r²SCAN": 0.0}, "barrier_rests_on_an_extended_curve_in": "HSE06 and HISS", "barrier_on_the_curves_eV": {"HSE06": 0.0, "DD-r²SCAN": 0.02, "HISS": 0.01, "r²SCAN": 0.04}, "Marcus's_barrier_eV": {"HSE06": 0.0, "DD-r²SCAN": 0.01, "HISS": 0.0, "r²SCAN": 0.04}, "emitted_light_eV": {"DD-r²SCAN": 0.13, "HISS": 0.1}, "absorbed_light_that_frees_the_carrier_eV": {"HSE06": 0.54, "DD-r²SCAN": 0.71, "HISS": 0.88, "r²SCAN": 0.15}, "direct_multiphonon_cross_section_at_300_K_cm²": {"HSE06": 1.1e-14, "DD-r²SCAN": 8.8e-15, "HISS": 1.2e-14, "r²SCAN": 1.1e-15}, "its_range_among_the_hybrids_in_decades": 0.1, "in_HSE06": {"coupling_eV_per_u½Å": 0.067, "coupling_taken_at": "Mg_Si–Mg_Si(+1)", "Sommerfeld_factor_at_300_K": 1.0, "coefficient_at_300_K_cm³_per_s": 9.9e-08, "cross_section_cm²": {"150 K": 1.6e-14, "450 K": 8.4e-15}, "its_activation_energy_near_300_K_eV": -0.02}}, "agreement_between_methods": {"the_level_lies": {"in the gap's lower half": "HSE06, DD-r²SCAN and HISS", "outside the gap": "r²SCAN"}, "the_lower_barrier_on_the_curves_is": {"the hole's": "DD-r²SCAN, HISS and r²SCAN"}, "the_electron's_capture_is": {"inverted": "HSE06, DD-r²SCAN, HISS and r²SCAN"}, "the_hole's_capture_is": {"inverted": "HSE06, DD-r²SCAN and HISS", "not inverted": "r²SCAN"}, "range_of_λ_among_the_hybrids_as_percent_of_its_mean": 42}, "atoms_in_HSE06": {"orbital_that_takes_the_carrier": "By Löwdin's projections at x = 0.5 and one k-point, which can make like atoms differ, it has 35% on C5 (mostly p) and 17% on C2 (mostly p), and 7% on the half of the atoms that is furthest from the defect.", "bonds_and_near_distances_that_change_most_Å_from_+1_to_0": ["C5–Mg1 2.124 → 2.049", "C5–Si2 1.849 → 1.803", "Si1–C5 1.864 → 1.823", "C4–Mg1 2.120 → 2.159", "C5–Si3 1.857 → 1.827", "Si4–C2 1.846 → 1.819"], "columns": "atom | place at x = 0, in Å from the defect's middle | move to x = 1, in Å | moments at x = 0 and 1, in μB | Bader charges likewise", "nearest_atoms": ["Mg1 | -0.77 0.44 -1.28 | 0.01 0.03 -0.01 | 0.16 0.10 | 1.61 1.62", "Mg2 | 0.77 -0.44 1.28 | 0.00 0.02 -0.02 | 0.17 0.17 | 1.60 1.60", "C1 | -0.96 0.55 0.79 | -0.02 0.00 0.00 | 0.54 0.53 | -2.38 -2.39", "C2 | -2.50 1.44 -1.91 | 0.00 -0.02 0.02 | 0.28 0.13 | -2.64 -2.79", "C3 | 0.75 -0.43 3.38 | 0.00 0.00 -0.02 | 0.27 0.24 | -2.64 -2.67", "C4 | -0.79 -1.57 -1.93 | 0.00 -0.01 0.00 | 0.40 0.44 | -2.51 -2.46", "C5 | 0.97 1.47 -1.93 | -0.03 -0.04 0.01 | 0.40 0.04 | -2.50 -2.87", "C6 | 0.75 -2.46 0.59 | 0.00 0.01 0.00 | 0.41 0.41 | -2.50 -2.50", "C7 | 2.51 0.58 0.60 | 0.01 0.01 -0.01 | 0.41 0.41 | -2.50 -2.49", "Si1 | 0.77 1.36 -3.78 | 0.01 0.00 0.05 | 0.04 0.00 | 2.86 2.87", "Si2 | 2.35 0.45 -1.25 | -0.02 0.03 -0.03 | 0.07 0.04 | 2.88 2.89", "Si3 | 0.75 3.17 -1.19 | 0.02 -0.05 -0.03 | 0.03 0.01 | 2.87 2.87", "Si4 | -3.90 0.45 -1.21 | 0.00 0.02 -0.01 | 0.03 0.01 | 2.88 2.88"]}, "curves_in_HSE06": {"columns": "x | Q in u½Å | the cell's energy in eV above its own minimum, of Mg_Si–Mg_Si(+1) | of Mg_Si–Mg_Si(0). Brackets mark a point that the curve leaves out, as one charge's electrons are changing their state there or before it, and a dash one that wasn't obtained.", "points": ["-3.83 | -2.67 | 2.591 | –", "-2.78 | -1.94 | 1.393 | (1.662)", "-1.80 | -1.26 | 0.594 | (0.834)", "-0.87 | -0.61 | 0.140 | 0.354", "0.00 | 0.00 | 0.000 | 0.164", "0.25 | 0.17 | 0.012 | 0.109", "0.50 | 0.35 | 0.046 | 0.052", "0.75 | 0.52 | 0.103 | 0.014", "1.00 | 0.70 | 0.182 | 0.000", "1.81 | 1.26 | (0.569) | 0.154", "2.58 | 1.80 | (1.125) | 0.611", "3.37 | 2.35 | – | 1.408", "4.19 | 2.92 | – | 2.608"]}, "host_crystal": {"primitive_cell_Å": ["3.0779 0.0000 0.0000", "-1.5390 2.6655 0.0000", "0.0000 0.0000 10.0772"], "supercell_matrix": [[0, 4, 0], [2, -1, -1], [-5, -2, 0]], "nearest_image_Å": 12.3, "means_over_directions_in_r²SCAN": {"optical_permittivity": 6.64, "static_permittivity": 10.0, "mean_longitudinal_optical_phonon_meV": 121}, "masses_of_one_band_and_valley_in_HSE06": {"electron": {"density_of_states": 0.35, "harmonic_mean": 0.34}, "hole": {"density_of_states": 1.6, "harmonic_mean": 0.68}}}, "notes_on_the_results": {"notes_with_values_in_HSE06_unless_they_name_another_method": ["In the search for starts Mg_Si–Mg_Si(+1) had another spin within 0.1 eV, so its spin is undecided.", "In r²SCAN the search's lowest Mg_Si–Mg_Si(+1) had a net spin of 1 μB, but that method's values here are at HSE06's spin.", "This Mg_Si–Mg_Si(0) lies 0.03 eV above the lowest that was found at that charge, which has a net spin of 2 μB against this one's 4. The level between the two charges' lowest states is at 0.25 eV from the valence band's edge.", "One carrier changes the net spin by only 1 μB, so no single capture joins the two charges' lowest states.", "In HSE06 the level stops moving along the line before it reaches the conduction band. An excited state, which an extended curve may follow, or other motions could still take it there, so this doesn't show that electrons are captured slowly.", "In HSE06 the carrier moves to other atoms on the way to the conduction band, and the curves follow it. Its first orbital might still reach the band.", "In DD-r²SCAN the carrier changes its orbital on the defect between the minima. The curves keep to one orbital, so barriers beyond that change are less sure.", "In r²SCAN the level lies outside the gap, so one of the two charges would give up its carrier to a band."]}, "run_times": ["HSE06 relaxation and search for lower electronic states in our DFT code, 3 runs (160 atoms): 31 to 56 s each on one H100.", "HSE06 in our DFT code: both charges' relaxations, the points of both curves, and the searches for lower electronic states (160 atoms): 281 s on one H100.", "HSE06 relaxation of the perfect supercell, and band edges in the primitive cell, in our DFT code (160 atoms): 12 s on one H200.", "HSE06 electron–phonon couplings with the band edges in our DFT code (160 atoms): 139 s on one H100.", "DD-r²SCAN in our DFT code: both charges' relaxations, the points of both curves, and the searches for lower electronic states (160 atoms): 281 s on one H100.", "DD-r²SCAN relaxation of the perfect supercell, and band edges in the primitive cell, in our DFT code (160 atoms): 15 s on one H100.", "HISS in our DFT code: both charges' relaxations, the points of both curves, and the searches for lower electronic states (160 atoms): 246 s on one H100.", "HISS relaxation of the perfect supercell, and band edges in the primitive cell, in our DFT code (160 atoms): 33 s on one H200.", "r²SCAN in our DFT code: both charges' relaxations, the points of both curves, and the searches for lower electronic states (160 atoms): 1,099 s on 32 vCPUs (AMD EPYC 9755).", "r²SCAN relaxation of the perfect supercell, and band edges in the primitive cell, in our DFT code (160 atoms): 17 s on 32 vCPUs (AMD EPYC)."]}